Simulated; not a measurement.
{"formula": "Cr(PO4)F", "space_group": "C2/c", "property": "electric field gradients and quadrupole couplings", "method": {"name": "r²SCAN+U (U = 1 eV on Cr)", "program": "dft", "known_error": "In our tests on 74 crystals, none a known magnet or with a U, 83 quadrupole couplings lay typically 10% from the measured ones, but small ones can be far off, and in four salts with nearly degenerate d orbitals Fe's Mössbauer splittings were mostly 1.6 to 3 times too large."}, "notes": ["The gradients are for atoms at rest. Vzz is the tensor's principal value of largest size. A coupling is the size of eQVzz/h, for the isotope's tabulated quadrupole moment Q (Stone, IAEA, INDC(NDS)-0833, 2021). A site's number counts its element's sites in the structure's order.", "The gradients are those of the magnetic state, whose order, uneven filling of the orbitals or slight distortion can give a site a gradient or an asymmetry that the structure's symmetry forbids. Where it makes a site's atoms differ, the largest is given. An NQR line leaves out the hyperfine field of that order, which would split it.", "The remaining notes are on the crystal's structure and ground state.", "r²SCAN+U can choose the wrong magnetic order, or give one to a crystal that really has none."], "caution": "Some of these results are doubtful; see the notes after them.", "structure": {"cell": {"a": 6.629, "b": 7.761, "c": 7.128, "beta": 117.02}, "sites": [["Cr", "4a", 0, 0, 0], ["P", "4e", 0, 0.3295, 0.25], ["O", "8f", 0.083, 0.2177, 0.1201], ["O", "8f", 0.1928, 0.4434, 0.4022], ["F", "4e", 0, 0.9121, 0.25]], "relaxed_in": "r²SCAN+U (U = 1 eV on Cr)", "starting_structure": "a calculated one from the Alexandria database"}, "values": {"sites": {"Cr": {"Vzz_1e21_V_per_m2": 4.33, "asymmetry": 0.81, "isotope": "53Cr", "quadrupole_coupling_size_MHz": 15.7, "highest_NQR_line_MHz": 8.67}, "P": {"Vzz_1e21_V_per_m2": 0.83, "asymmetry": 0.56}, "O1": {"Vzz_1e21_V_per_m2": 8.94, "asymmetry": 0.25, "Vzz_axis": "at 16° to its shortest bond (to P)", "isotope": "17O", "quadrupole_coupling_size_MHz": 5.54, "highest_NQR_line_MHz": 1.64}, "O2": {"Vzz_1e21_V_per_m2": 9.92, "asymmetry": 0.11, "Vzz_axis": "at 12° to its shortest bond (to P)", "isotope": "17O", "quadrupole_coupling_size_MHz": 6.14, "highest_NQR_line_MHz": 1.84}, "F": {"Vzz_1e21_V_per_m2": 14.3, "asymmetry": 0.38}}}, "ground_state": {"method": "r²SCAN+U", "program": "dft", "energy_above_hull_meV_per_atom": 45, "magnetic_order": "ferromagnetic"}, "notes_on_the_results": {"notes": ["By Löwdin's projections, O1's p orbital along the axis of Vzz holds 1.53 electrons, and the two across it 1.73 each on average; O2's p orbital along the axis of Vzz holds 1.53 electrons, and the two across it 1.75 each on average. These counts move charge from anions to cations, so they compare only between sites with like neighbours, and to about 0.03 electron. In our tests such counts followed large changes of a gradient, but not always those of about 10%.", "Where the asymmetry is near 1, Vzz's sign and axis say little.", "The remaining notes are on the crystal's structure and ground state.", "The electrons with a U may settle in several states, and this is the lowest that a search found in this cell.", "In our tests on oxides of tetravalent or pentavalent Cr, so narrow a gap in r²SCAN with a U was typically a quarter of HSE06's. So it may be several times too narrow, though the only one that we could set against measurement was too wide."]}, "run_times": {"this_property": ["r²SCAN+U single point with electric field gradients (14 atoms, 288 k-points, spin-polarised): 35 s on 16 vCPUs (AMD EPYC).", "r²SCAN+U single point (14 atoms, 288 k-points, spin-polarised): 27 s on 16 vCPUs (AMD EPYC).", "Together these used 17 vCPU-minutes."]}}